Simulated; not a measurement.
{"step": "NH2* + O* → NH* + OH*", "face": "HfSi(210)", "about": "Part of a network of reactions for the thermal atomic layer deposition of HfSi on itself. The slab was cut from the crystal at rev-vdW-DF2's lattice (a = 6.878, b = 3.778, c = 5.234 Å), and is 6.0 Å thick, with its lowest 42% of atoms held and Si outermost. In rev-vdW-DF2 it had the lowest surface energy of 39 endings of 9 low-index faces that aren't polar, each in its smallest cell, at chemical potentials midway between those of the film's equilibria with its two neighbouring solids. In rev-vdW-DF2's tests of this slab with Cl, CO and an adatom, a finer k-mesh than the energies' moved an energy of adsorption by up to 0.004 eV (0.2%), a wider cell (where the site was the same) by 0.009 eV (0.5%), and more held layers by 0.07 eV (4.1%), where the percentages are of those energies' mean size.", "method": "Plane-wave PAW DFT in our DFT code. rev-vdW-DF2 made the structures and vibrations, from starts that learned potentials proposed, and r²SCAN+rVV10, optB88-vdW and RPBE are single points on those structures. optB88-vdW is close kin to rev-vdW-DF2, so their agreement shows little, and RPBE has no dispersion, so it binds large fragments too weakly. A star marks what is adsorbed. Each fragment is alone in its cell on a clean face, where a film that grows is crowded and rough. Energies are electronic, with no zero-point energy unless they say so. The slab is Hf24Si24, with its lowest 20 atoms held, in a cell of 1.07 nm² by 22.5 Å, with a dipole correction. Its k-mesh is 2×2 shifted for structures and 3×3 for energies, which are extrapolated from a Gaussian smearing of 0.2 eV. Each energy had a search for lower electronic states. rev-vdW-DF2's also tested for a magnet, and the other methods have spin only where it found one. Wavenumbers are with the slab held still, so by the reduced mass the stretch of a bond to one of its atoms is too low, by up to about half where that atom is much the lighter. Reactants and products are each at their lowest found, and apart, from runs that aren't among those timed here. Atoms count as bonded within 1.22 times the sum of their covalent radii plus 0.1 Å, and hollows of different stacking aren't told apart.", "search": "The learned potential PET-MAD began 18 scans and 40 guesses with the bonds half made, and refined the lowest, which it also tried at 24 other places. Another learned potential climbed from 32 copies of the lowest tops. DFT tried 4 of the lowest paths, and a lower one may exist. Moves between sites and conformers are taken to be faster than the step. One calculator jumped between all these structures, which is the likely cause of any warning on its trajectory's energy.", "known_errors": ["Against 15 barriers of small molecules on Ru, Rh, Ir and NiAl, derived from measurements (three are those of functionals that match molecular beams, one of them RPBE), the mean absolute error was 0.41 eV (46% of the mean size) in rev-vdW-DF2, 0.50 (55%) in r²SCAN+rVV10, 0.35 (39%) in optB88-vdW and 0.16 (18%) in RPBE. On average rev-vdW-DF2 put the 7 from the gas 0.56 eV (77%) too low, the 5 splittings on the surface 0.29 eV (31%) too low and the 3 recombinations 0.28 eV (22%) too high. In rev-vdW-DF2, 29 differences between them of over 0.2 eV (0.87 on average) were 58% off, and 86% had the right sign. So rev-vdW-DF2 missed our pass mark (0.2 eV and 25%, with differences under 50% off and 85% right in sign). RPBE met it. Trends between faces are barely tested. No measured case had a halogen, a precursor or a large ligand, or was on Mo or a silicide.", "A random 162 steps were searched again on PET-MAD alone, about three times as hard and from another seed. In rev-vdW-DF2 its top was over 0.1 eV lower (about 14% of a typical barrier) in 24, and that much higher in 11. Only 10 of the lower ones were converged saddles that lead to the products, and those were at most 0.5 eV lower.", "As a test of the program alone, VASP made r²SCAN+rVV10 single points on the same structures for 1099 steps of smaller fragments without spin. Its barriers differed from our DFT code's by a mean 0.004 eV (0.6% of their mean size), and by at most 0.03."], "outcome": "The top is a saddle that was converged on DFT's forces, with a negative curvature along its mode. DFT relaxations from its two sides gave the structures before and after it. Those could stop at 0.05 eV/Å, so either may be a shelf and no true minimum.", "top_above_the_reactants_eV": {"rev-vdW-DF2": 1.3, "r²SCAN+rVV10": 1.34, "optB88-vdW": 1.37, "RPBE": 1.42, "range": "0.12 eV, 9% of their mean size (0.07 eV without RPBE)"}, "reaction_energy_eV": {"rev-vdW-DF2": 0.24, "r²SCAN+rVV10": 0.23, "optB88-vdW": 0.23, "RPBE": 0.04, "range": "0.20 eV, 108% of their mean size (0.01 eV without RPBE)", "signs": "agree"}, "rates": {"about": "By transition-state theory, at kT/h over the highest in free energy of the top and the two sides, with no tunnelling, diffusion or count of equivalent paths. Where two fragments meet, a constant is per site, and is to be multiplied by both coverages. The adsorbate's atoms vibrate harmonically on a rigid slab, with imaginary modes and those under 50 cm⁻¹ raised to that, which understates the entropy of what is loosely bound.", "°C": [200, 300, 400], "forward": {"rev-vdW-DF2_zero_point_change_to_the_top_eV": -0.14, "rev-vdW-DF2_prefactor_over_the_top_at_300_°C_per_s": "5.1e+12", "log10_rate_constant_per_s": {"rev-vdW-DF2": [0.4, 2.5, 4.1], "r²SCAN+rVV10": [-0.1, 2.2, 3.7], "optB88-vdW": [-0.4, 1.9, 3.5], "RPBE": [-1.0, 1.4, 3.1], "range": [1.4, 1.1, 1.0], "range_without_RPBE": [0.8, 0.6, 0.6]}}, "backward": {"rev-vdW-DF2_zero_point_change_to_the_top_eV": -0.07, "rev-vdW-DF2_prefactor_over_the_top_at_300_°C_per_s": "5.2e+11", "log10_rate_constant_per_s": {"rev-vdW-DF2": [1.2, 3.0, 4.3], "r²SCAN+rVV10": [0.7, 2.6, 3.9], "optB88-vdW": [0.3, 2.3, 3.6], "RPBE": [-2.2, 0.2, 1.8], "range": [3.4, 2.8, 2.5], "range_without_RPBE": [0.9, 0.7, 0.7]}}}, "in_rev-vdW-DF2": {"apart": {"NH2*": "N to 2 Hf", "O*": "O to 2 Hf and 1 Si", "NH*": "N to 2 Hf and 1 Si", "OH*": "O to 1 Hf"}, "along_the_path": {"before": {"eV_against_the_top_on_the_structures_mesh": -0.69, "parting_N1–H2_Å": 1.03, "forming_H2–O4_Å": 2.59, "bonded": "N to 1 Hf and 1 Si; O to 2 Hf and 1 Si"}, "top": {"eV_against_the_top_on_the_structures_mesh": 0.0, "parting_N1–H2_Å": 1.36, "forming_H2–O4_Å": 1.18, "bonded": "N to 2 Hf and 1 Si; H to 1 Hf; O to 2 Hf and 1 Si"}, "after": {"eV_against_the_top_on_the_structures_mesh": -0.74, "parting_N1–H2_Å": 2.72, "forming_H2–O4_Å": 0.98, "bonded": "N to 2 Hf and 1 Si; O to 2 Hf"}}, "at_the_top": {"bonds_to_the_slab_Å": {"N1–Si(s)": [1.85], "N1–Hf(s)": [2.35, 2.37], "H2–Hf(s)": [2.22], "O4–Si(s)": [1.87], "O4–Hf(s)": [2.17, 2.3]}, "own_bonds_Å": {"N1–H3": 1.03, "H2–O4": 1.18}, "bader_charge_e": -2.19, "bader_charges_e": {"N1": -1.68, "H2": 0.54, "H3": 0.37, "O4": -1.41}, "work_function_eV": {"clean": 4.4, "with_it": 4.04}, "d_band_centre_of_the_bonded_atoms_when_clean_eV": 1.4, "largest_move_of_a_slab_atom_Å": 0.33, "wavenumbers_cm-1": "1123i 268 327 339 414 521 622 729 804 1148 1565 3346", "structure_Å": "N1 0.00 0.00 0.86; H2 1.34 -0.17 1.01; H3 -0.32 -0.09 1.84; O4 2.43 -0.29 0.56; Hf(s) 0.93 -1.36 -0.82; Hf(s) -2.00 0.06 -0.40; Si(s) 0.17 1.66 0.06; Si(s) 2.53 1.02 -0.77; Hf(s) 4.20 -1.11 -0.37"}}, "run_times": ["a search for a fragment's poses with the learned potential PET-MAD (51 atoms): 89 s on 16 vCPUs (Intel Xeon).", "a search for a step's saddles with the learned potential PET-MAD (52 atoms): 287 s on 16 vCPUs (Intel Xeon).", "rev-vdW-DF2 search for a saddle and its ends in our DFT code, with the learned potential PET-MAD choosing the steps, 2 runs (52 atoms): 446 to 586 s each on 16 vCPUs (AMD EPYC, Intel Xeon).", "rev-vdW-DF2 relaxation of a slab in our DFT code (48 atoms): 69 s on 16 vCPUs (Intel Xeon).", "rev-vdW-DF2 single point on a slab in our DFT code, with a search for lower electronic states, 3 runs (48 to 52 atoms): 25 to 248 s each on 16 vCPUs (AMD EPYC, Intel Xeon).", "r²SCAN+rVV10 single point on a slab in our DFT code, with a search for lower electronic states, 2 runs (48 to 52 atoms): 90 to 183 s each on 16 vCPUs (AMD EPYC, Intel Xeon).", "optB88-vdW single point on a slab in our DFT code, with a search for lower electronic states, 2 runs (48 to 52 atoms): 45 to 50 s each on 16 vCPUs (AMD EPYC).", "RPBE single point on a slab in our DFT code, with a search for lower electronic states, 2 runs (48 to 52 atoms): 24 to 30 s each on 16 vCPUs (AMD EPYC).", "searches for saddles and their ends with a learned potential, and not DFT (52 atoms): 18 s on one shared H100.", "rev-vdW-DF2 force constants of an adsorbate by finite differences in our DFT code (52 atoms): 393 s on 16 vCPUs (AMD EPYC)."]}